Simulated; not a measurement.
{"step": "NiCl2* → NiCl* + Cl*", "covered_by": "C2H5*, 5 in the cell, or 5.3 a nm²", "face": "NiAl(110)", "about": "Part of a network of reactions for the thermal atomic layer deposition of NiAl on itself. The slab was cut from the crystal at rev-vdW-DF2's lattice (a = 2.881 Å), and is 6.2 Å thick, with its lowest 50% of atoms held and Al and Ni outermost. In rev-vdW-DF2 it had the lowest surface energy of 8 endings of 5 low-index faces that aren't polar, each in its smallest cell, at chemical potentials midway between those of the film's equilibria with its two neighbouring solids. In rev-vdW-DF2's tests of this slab with Cl, CO and an adatom, a finer k-mesh than the energies' moved an energy of adsorption by up to 0.02 eV (1.2%), a wider cell (where the site was the same) by 0.01 eV (1.1%), and more held layers by 0.04 eV (2.9%), where the percentages are of those energies' mean size.", "method": "Plane-wave PAW DFT in our DFT code. rev-vdW-DF2 made the structures and vibrations, from starts that learned potentials proposed, and r²SCAN+rVV10, optB88-vdW and RPBE are single points on those structures. optB88-vdW is close kin to rev-vdW-DF2, so their agreement shows little. RPBE has no dispersion, so it binds large fragments too weakly, to the slab and to each other. A star marks what is adsorbed. Energies are electronic, with no zero-point energy unless they say so. PET-MAD ran with D3 dispersion. The slab is Al32Ni32, with its lowest 32 atoms held, in a cell of 0.94 nm² by 25 Å, with a dipole correction. Its k-mesh is 2×2 shifted for structures and 3×3 for energies, which are extrapolated from a Gaussian smearing of 0.2 eV. Each energy had a search for lower electronic states. rev-vdW-DF2's also tested for a magnet, and the other methods have spin only where it found one. In a bond or a structure the slab's atoms are marked (s) and the layer's (l), and z is from the slab's highest atom under the layer alone. Atoms count as bonded within 1.22 times the sum of their covalent radii plus 0.1 Å, and hollows of different stacking aren't told apart. Wavenumbers are with the slab held still, so by the reduced mass the stretch of a bond to one of its atoms is too low, by up to about half where that atom is much the lighter. The layer is held still too, so the stretch of a heavy atom's bond to one of its light atoms can be several times too low. The layer's copies are spectators, and whatever the equation names is added to them. Every structure has that same count, which stay whole on the slab but are arranged anew, and its energy is taken against the layer alone, as its own search arranged it, which needn't be the lowest way. What is added can squeeze the spectators into the rest of a small cell, which can cost more than on a wide face at this coverage. Only a metal atom that is added, bare or in a complex, may bond to spectators, and not if one of its ligands is their like. Any other bond to one counts as another species, and so as another step. Whether such a layer would form, or last at a process's temperature, isn't tested here. Each reactant and product is at its lowest found, in a cell of its own with the whole layer. But NiCl2* was sought by landing the free molecule, so a lower form may lie behind a barrier. A path may pass through such a form, and the values still count from the given one.", "the_layer_alone_in_rev-vdW-DF2": {"copies_by_their_bonds": {"C to 1 Al": 4, "C to 1 Al and 1 Ni": 1}}, "search": "The learned potential PET-MAD began 18 scans and 40 guesses with the bonds half made, tried tops in 64 further arrangements of the spectators, and refined the lowest. DFT tried 3 of its lowest paths, and a lower one may exist. Moves between sites, of the spectators too, are taken to be faster than the step.", "known_errors": ["Against 15 barriers of small molecules on Ru, Rh, Ir and NiAl, derived from measurements (three are those of functionals that match molecular beams, one of them RPBE), the mean absolute error was 0.41 eV (46% of the mean size) in rev-vdW-DF2, 0.50 (55%) in r²SCAN+rVV10, 0.35 (39%) in optB88-vdW and 0.16 (18%) in RPBE. On average rev-vdW-DF2 put the 7 from the gas 0.56 eV (77%) too low, the 5 splittings on the surface 0.29 eV (31%) too low and the 3 recombinations 0.28 eV (22%) too high. In rev-vdW-DF2, 29 differences between them of over 0.2 eV (0.87 on average) were 58% off, and 86% had the right sign. So rev-vdW-DF2 missed our pass mark (0.2 eV and 25%, with differences under 50% off and 85% right in sign). RPBE met it. Trends between faces are barely tested. No measured case had a halogen, a precursor or a large ligand, or was on Mo or a silicide.", "In all 26 whole reactions that were checked against tabulated enthalpies (of metal halides, carbonyls and RuO₄), all four methods put the way from the gaseous precursor to the film too far uphill, by a mean 1.6 to 1.9 eV a molecule (47% to 57% of the mean size). Their spread doesn't show this error, and how it's shared among the steps is unknown.", "That check is of clean faces. Among spectators only two values were checked, water's binding among O on Ru and CO's barrier to burning among O on Rh (with 0.44 of a layer, against the measured 0.5), and the mean absolute error was 0.18 eV (20% of the mean size) in rev-vdW-DF2, 0.33 (37%) in r²SCAN+rVV10, 0.18 (21%) in optB88-vdW and 0.27 (30%) in RPBE. These are too few for a pass.", "A lower arrangement may exist. A fragment that is no step's reactant has seldom had such a start.", "Of 161 random states and tops on covered faces, a search twice as long from another seed found one lower by over 0.1 eV for 29 (18%), by 1.12 eV at most, and only a higher one for 25. It found one for 1 of the 2 that had none.", "In 14 random cases with no spin in the narrower cells, VASP's r²SCAN+rVV10 gave the saddles' heights over their two ends within 0.008 eV of this program's on average (1.0% of their mean size), and 0.04 eV at worst."], "outcome": "The top is a saddle that was converged on DFT's forces, with a negative curvature along its mode. DFT relaxations from its two sides gave the structures before and after it. Those could stop at 0.05 eV/Å, so either may be a shelf and no true minimum.", "top_above_the_reactants_eV": {"covered": {"r²SCAN+rVV10": 0.53, "optB88-vdW": 0.34, "RPBE": 0.31}, "clean": {"rev-vdW-DF2": 0.23, "r²SCAN+rVV10": 0.2, "optB88-vdW": 0.23}}, "top_above_the_free_molecule_eV": {"covered": {"r²SCAN+rVV10": -2.34, "optB88-vdW": -2.26, "RPBE": -0.33, "signs": "agree"}, "clean": {"rev-vdW-DF2": -2.87, "r²SCAN+rVV10": -2.56, "optB88-vdW": -2.86, "RPBE": -1.63}}, "top_above_the_products_eV": {"covered": {"r²SCAN+rVV10": 0.99, "optB88-vdW": 1.14, "RPBE": 1.4}, "clean": {"rev-vdW-DF2": 0.09, "r²SCAN+rVV10": 0.09, "optB88-vdW": 0.08, "RPBE": 0.12}}, "reaction_energy_eV": {"covered": {"rev-vdW-DF2": -0.67, "optB88-vdW": -0.8, "RPBE": -1.09, "signs": "agree"}, "clean": {"rev-vdW-DF2": 0.14, "r²SCAN+rVV10": 0.11, "optB88-vdW": 0.15, "RPBE": 0.25}}, "rise_of_the_top_from_the_clean_face_eV": {"r²SCAN+rVV10": 0.22, "optB88-vdW": 0.6, "RPBE": 1.3, "signs": "agree"}, "entrance": "PET-MAD pressed the molecule through the layer onto the slab and lifted it off in several ways, and DFT relaxed only the highest point of the lowest one or two, with the height of its centre held and springs that keep its bonds from stretching far, which can raise it. A point whose layer then moved by over 0.8 Å is passed over, so the easiest way in may be lower. It lay 5.2 Å from the slab, and at -0.49 eV against the free molecule in rev-vdW-DF2. So no clear barrier over the gas was seen, but the potential may hide one further in. The layer moved by up to 0.4 Å in that relaxation, so a point further in may lie higher.", "rates": {"about": "By transition-state theory, at kT/h over the highest in free energy of the top and the two sides, with no tunnelling, diffusion or count of equivalent paths. Where two fragments meet, a constant is per site, and is to be multiplied by both coverages. The adsorbate's atoms vibrate harmonically on a rigid slab, with imaginary modes and those under 50 cm⁻¹ raised to that, which understates the entropy of what is loosely bound. They leave out the layer's own vibrations and the entropy of its arrangements.", "°C": [200, 300, 400], "forward": {"rev-vdW-DF2_zero_point_change_to_the_top_eV": -0.02, "rev-vdW-DF2_prefactor_over_the_top_at_300_°C_per_s": "4.4e+12", "log10_rate_constant_per_s": {"rev-vdW-DF2": [8.9, 9.6, 10.1], "r²SCAN+rVV10": [7.2, 8.1, 8.8], "optB88-vdW": [9.2, 9.8, 10.3], "RPBE": [9.5, 10.1, 10.5], "range": [2.3, 2.0, 1.7], "range_without_RPBE": [2.0, 1.7, 1.5]}}, "backward": {"rev-vdW-DF2_zero_point_change_to_the_top_eV": -0.01, "rev-vdW-DF2_prefactor_over_the_top_at_300_°C_per_s": "2.7e+12", "log10_rate_constant_per_s": {"rev-vdW-DF2": [1.4, 3.3, 4.7], "r²SCAN+rVV10": [1.9, 3.8, 5.1], "optB88-vdW": [0.3, 2.5, 4.0], "RPBE": [-2.4, 0.2, 2.0], "range": [4.3, 3.6, 3.1], "range_without_RPBE": [1.6, 1.3, 1.1]}}, "from_the_gas": {"about": "Of an ideal gas that is trapped at every collision, and then either leaves or takes this step, on 15 sites a nm². It assumes a free way to where the path begins, which may be a ready hole in the layer, so the real chance may be orders of magnitude lower.", "collisions_per_site_and_s_at_10_Pa": [7100.0, 6400.0, 5900.0], "log10_chance_per_collision_if_the_way_in_is_free": {"rev-vdW-DF2": [0.0, 0.0, 0.0], "r²SCAN+rVV10": [0.0, 0.0, 0.0], "optB88-vdW": [0.0, 0.0, 0.0], "RPBE": [-2.0, -2.4, -2.7], "range": [2.0, 2.4, 2.7], "range_without_RPBE": [0.0, 0.0, 0.0]}}}, "in_rev-vdW-DF2": {"apart": {"NiCl2*": "Ni to 2 Al and 2 Ni; Cl to 1 Ni (×2)", "NiCl*": "Ni to 2 Al and 2 Ni; Cl to 1 Al; Ni to a spectator's C", "Cl*": "Cl to 1 Al and 1 Ni"}, "along_the_path": {"before": {"eV_against_the_top_on_the_structures_mesh": -0.03, "parting_Ni1–Cl3_Å": 2.35, "bonded": "Ni to 2 Al and 2 Ni; Cl to 1 Al (×2)"}, "top": {"eV_against_the_top_on_the_structures_mesh": 0.0, "parting_Ni1–Cl3_Å": 2.54, "bonded": "Ni to 2 Al and 2 Ni; Cl to 1 Al; Cl to 1 Al and 1 Ni"}, "after": {"eV_against_the_top_on_the_structures_mesh": -0.09, "parting_Ni1–Cl3_Å": 3.53, "bonded": "Ni to 2 Al and 2 Ni; Cl to 1 Al; Cl to 1 Al and 1 Ni"}}, "at_the_top": {"bonds_to_the_slab_Å": {"Ni1–Al(s)": [2.34, 2.51], "Ni1–Ni(s)": [2.35, 2.4], "Cl2–Al(s)": [2.46], "Cl3–Al(s)": [2.38], "Cl3–Ni(s)": [2.64]}, "own_bonds_Å": {"Ni1–Cl2": 2.26, "Ni1–Cl3": 2.54}, "bader_charge_e": -1.64, "bader_charges_e": {"Ni1": -0.28, "Cl2": -0.69, "Cl3": -0.68}, "work_function_eV": {"the_layer_alone": 4.17, "with_it": 4.32}, "wavenumbers_cm-1": "71 114 124 131 141 150 188 200 272", "to_the_nearest_spectators_Å": ["Ni1–H(l) 1.88", "Cl3–H(l) 2.49", "Cl3–H(l) 2.60"], "structure_Å": "Ni1 0.00 0.00 1.08; Cl2 1.86 -0.69 2.18; Cl3 -1.98 -1.47 1.70; Al(s) -1.38 1.00 -0.53; Al(s) 1.78 -1.19 -0.22; Ni(s) 1.18 1.12 -0.68; Ni(s) -0.68 -1.50 -0.60; Al(s) -3.12 -1.28 -0.38; H(l) -0.88 1.24 2.18; H(l) 0.16 -2.60 2.27; H(l) -4.32 -0.70 2.51"}}, "doubts": ["Some of these results are doubtful; see the notes after them."], "notes_on_the_results": {"doubts": ["In rev-vdW-DF2 4 of 5 starts of NiCl* didn't stay as they were. The lowest of those bonded to a spectator, or changed or pushed off one, 0.01 eV below the given state, which may be short-lived.", "On a rigid slab the saddle has no imaginary mode, so its lowest one is left out of the rates."]}, "run_times": ["a search for a fragment's layers with the learned potential PET-MAD (148 atoms): 3,799 s on 16 vCPUs (AMD EPYC).", "anneals by molecular dynamics, and relaxations with a learned potential, and not DFT (99 atoms): 113 s on one shared H100.", "relaxations with a learned potential, and not DFT (99 atoms): 2 s on one shared H100.", "rev-vdW-DF2 relaxation of a slab in our DFT code, 5 runs (99 atoms): 65 to 380 s each on 16 vCPUs (AMD EPYC, Intel Xeon).", "rev-vdW-DF2 single point on a slab in our DFT code, with a search for lower electronic states, 3 runs (99 to 102 atoms): 18 to 692 s each on 16 vCPUs (AMD EPYC, Intel Xeon).", "a search for a fragment's poses with the learned potential PET-MAD (67 atoms): 563 s on 16 vCPUs (AMD EPYC).", "a search for a step's saddles with the learned potential PET-MAD, 2 runs (67 to 102 atoms): 352 to 1,530 s each on 16 vCPUs (AMD EPYC, Intel Xeon).", "a search for a fragment's poses among spectators with the learned potential PET-MAD (102 atoms): 1,572 s on 16 vCPUs (Intel Xeon).", "rev-vdW-DF2 search for a saddle and its ends in our DFT code, with the learned potential PET-MAD choosing the steps (102 atoms): 548 s on 16 vCPUs (AMD EPYC).", "r²SCAN+rVV10 single point on a slab in our DFT code, with a search for lower electronic states, 2 runs (99 to 102 atoms): 104 to 123 s each on 16 vCPUs (AMD EPYC, Intel Xeon).", "optB88-vdW single point on a slab in our DFT code, with a search for lower electronic states, 2 runs (99 to 102 atoms): 35 to 53 s each on 16 vCPUs (AMD EPYC).", "RPBE single point on a slab in our DFT code, with a search for lower electronic states, 2 runs (99 to 102 atoms): 23 to 28 s each on 16 vCPUs (AMD EPYC, Intel Xeon).", "rev-vdW-DF2 force constants of an adsorbate by finite differences in our DFT code (102 atoms): 241 s on 16 vCPUs (AMD EPYC)."]}